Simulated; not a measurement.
{"formula": "MnAsO4", "space_group": "Pnma", "property": "effective masses", "method": {"name": "r²SCAN+U without spin–orbit coupling or phonons, as the bare bands' conductivity masses, averaged over each edge's carriers at 300 K", "program": "The DFT code and BoltzTraP2 26.3.1", "known_error": "We have no test on magnets, whose masses depend strongly on the functional and the U."}, "notes": ["A carrier's mass is the harmonic mean over directions.", "The distance to the next band is the least at one k-point, among the states within 0.1 eV of the edge.", "The moments are held in their order, which a real crystal may have lost at 300 K. Another order, even of nearly the same energy, can halve or double a heavy mass.", "Values are capped at 50 mₑ. A heavier mass is only rough, and the interpolation's noise can make it far too light.", "These masses can depend strongly on the U, and with the same U two codes differed by a quarter in one of our tests. Real carriers in such a crystal may hop as small polarons, which are left out.", "Coordinates of k are in the reciprocal axes of the conventional cell.", "The remaining notes are on the crystal's structure and ground state.", "In our tests on oxides, the gap in r²SCAN with a U missed measured ones by 0.5 eV on average, and was about as often too wide as too narrow.", "r²SCAN+U can choose the wrong magnetic order, or give one to a crystal that really has none."], "caution": "Some of these results are doubtful; see the notes after them.", "values": {"electron_mass_mₑ": 1.6, "electron_masses_by_direction_mₑ": {"along b": 0.71, "along a": 3.1, "along c": 10}, "electron_density_of_states_mass_mₑ": 2.3, "effective_density_of_conduction_states_at_300_K_per_cm3": 8.5e+19, "conduction_bottom_at": "Γ", "distance_to_the_next_conduction_band_of_its_spin_eV": 0.0, "hole_mass_mₑ": 1.5, "hole_masses_by_direction_mₑ": {"along b": 0.54, "along a": 9.3, "along c": "over 50"}, "hole_density_of_states_mass_mₑ": 5.3, "effective_density_of_valence_states_at_300_K_per_cm3": 3.1e+20, "valence_top_at": "near k = (0, 0, 0.33)", "distance_to_the_next_valence_band_of_its_spin_eV": 0.0}, "structure": {"cell": {"a": 10.073, "b": 6.033, "c": 4.958}, "sites": [["Mn", "4c", 0.2197, 0.25, 0.0719], ["As", "4c", 0.4043, 0.25, 0.5899], ["O", "4c", 0.0683, 0.25, 0.8505], ["O", "4c", 0.3823, 0.25, 0.2538], ["O", "8d", 0.1727, 0.5369, 0.2505]], "relaxed_in": "r²SCAN+U (U = 1.7 eV on Mn)", "starting_structure": "a calculated one from the Alexandria database"}, "ground_state": {"method": "r²SCAN+U", "program": "dft", "energy_above_hull_meV_per_atom": 36, "magnetic_order": "antiferromagnetic"}, "notes_on_the_results": {"notes": ["Holes, whose edge lies at a point near k = (0, 0, 0.33): 0.54 mₑ along b, 9.26 along a and 51 along c, with a harmonic mean of 1.51. Their density-of-states mass, with all bands and valleys, is 5.32 mₑ. At the edge's own wavevector, the next band of its spin lies 0.11 eV lower. Among the states within 0.1 eV of the edge, that vertical distance falls to zero.", "The gap of these bands, 1.49 eV, is well under HSE06's, 2.93, but HSE06 can overstate the gaps of such compounds, so either may be the nearer.", "The remaining notes are on the crystal's structure and ground state.", "The crystal lies 36 meV per atom above another structure of this formula, a measured one (COD 4344916) in space group P2_1/c.", "In rougher runs, whose k-points may differ, another magnetic order lies only 2.0 meV per Mn above the one that is given, and has a gap in r²SCAN+U that is about 0.6 eV narrower."]}, "run_times": {"this_property": ["r²SCAN+U single point with band energies, 6 runs (24 atoms, 120 k-points, spin-polarised): from 18 s (bands at 1 k-point) to 3.0 min (bands at 320 k-points) on 16 vCPUs (AMD EPYC), summing to 9.2 min.", "BoltzTraP2, band interpolation and Boltzmann transport (24 atoms, 8 bands, 382 irreducible k-points): 6 s on 4 vCPUs (AMD EPYC).", "Together these used 2.5 vCPU-hours."]}}